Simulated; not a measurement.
{"formula": "Tl3UBr2Cl6", "space_group": "C2/m", "property": "effective masses", "method": {"name": "r²SCAN+rVV10 without spin–orbit coupling or phonons, as the bare bands' conductivity masses, averaged over each edge's carriers at 300 K", "program": "The DFT code and BoltzTraP2 26.3.1"}, "notes": ["A carrier's mass is the harmonic mean over directions.", "The distance to the next band is the least at one k-point, among the states within 0.1 eV of the edge.", "A density-of-states mass is that of one band with both spins which would hold as many carriers.", "The moments are held in their order, which a real crystal may have lost at 300 K. Another order, even of nearly the same energy, can halve or double a heavy mass.", "In reality an actinide's 5f bands are much changed by spin–orbit coupling and by correlation, which are left out, so the figures for any edge that is made of them are only a rough guide.", "Coordinates of k are in the reciprocal axes of the conventional cell.", "The remaining notes are on the crystal's structure and ground state.", "A partly filled 5f shell has several states in r²SCAN, and a calculation can end in one that is up to 0.1 eV per atom above the lowest, with another gap and another ranking of the magnetic orders.", "The ground state's moments on uranium are the spins alone, without the orbital moments that spin–orbit coupling brings. The real moments on uranium, and their order, may be quite different, or they may vanish.", "r²SCAN puts the filled 5f levels of uranium too high and the empty ones too low, so the real gap may be much wider than r²SCAN's, as it was by 1.5 to 2 eV in our tests of three dioxides.", "With spin–orbit coupling a gap in r²SCAN+rVV10 is usually too narrow, so it needn't be nearer the real one than the gap without.", "r²SCAN+rVV10 can choose the wrong magnetic order, or give one to a crystal that really has none."], "caution": "Some of these results are doubtful; see the notes after them.", "structure": {"cell": {"a": 16.297, "b": 8.798, "c": 5.652, "beta": 90.72}, "sites": [["Tl", "2a", 0, 0, 0], ["Tl", "4f", 0.25, 0.25, 0.5], ["U", "2d", 0, 0.5, 0.5], ["Br", "4i", 0.1907, 0, 0.1189], ["Cl", "4i", 0.3743, 0, 0.7552], ["Cl", "8j", 0.0702, 0.2934, 0.7413]], "relaxed_in": "r²SCAN+rVV10", "starting_structure": "a calculated one from the Alexandria database"}, "values": {"electron_mass_mₑ": 12, "electron_masses_by_direction_mₑ": {"along b": 7.8, "at 2° from the normal to the ab plane": 12, "at 2° from a": 30}, "electron_density_of_states_mass_mₑ": 7.5, "effective_density_of_conduction_states_at_300_K_per_cm3": 5.1e+20, "conduction_bottom_at": "zone-boundary point k = (0.5, 0.5, −0.5)", "distance_to_the_next_conduction_band_of_its_spin_eV": 0.0, "distance_to_the_conduction_bottom_of_the_other_spin_eV": 0.27, "hole_mass_mₑ": 1.8, "hole_masses_by_direction_mₑ": {"at 16° from [101]": 0.77, "along b": 4.2, "at 35° from c": 7.8}, "hole_density_of_states_mass_mₑ": 2.3, "effective_density_of_valence_states_at_300_K_per_cm3": 8.6e+19, "valence_top_at": "zone-boundary point k = (1, 0, −0.5)", "distance_to_the_next_valence_band_of_its_spin_eV": 0.23, "distance_to_the_valence_top_of_the_other_spin_eV": 0.01}, "ground_state": {"method": "r²SCAN+rVV10", "program": "dft", "energy_above_hull_meV_per_atom": 70, "magnetic_order": "ferromagnetic", "kind_of_order_is_decided_in_this_method": false}, "notes_on_the_results": {"notes": ["The gap of these bands, 0.74 eV, is well under HSE06's, 1.43, so their edges may be other states than the real ones, or have other shapes.", "The remaining notes are on the crystal's structure and ground state.", "The crystal's relaxation moved far from the starting structure.", "The crystal's strongest bonds, judged by their lengths, formed layers before its relaxation, and now form a three-dimensional network.", "The magnetic order is undecided, since the lowest states are too close to rank with confidence."], "on_the_method": {"known_error": "We have no test on magnets or on bands as narrow as its electrons', whose masses depend strongly on the functional, and whose real carriers often hop as small polarons."}}, "run_times": {"this_property": ["r²SCAN+rVV10 single point with band energies, 5 runs (12 atoms, 144 k-points, spin-polarised): from 31 s (bands at 46 k-points) to 97 s (bands at 320 k-points) on 16 vCPUs (Intel Xeon), summing to 5.6 min.", "BoltzTraP2, band interpolation and Boltzmann transport (12 atoms, 15 bands, 558 irreducible k-points): 7 s on 4 vCPUs (AMD EPYC).", "Together these used 90 vCPU-minutes."]}}